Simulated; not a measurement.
{"reaction": "CoCl2(C2H4) → CoCl2 + C2H4", "what": "Loss of C2H4 from dichloro(ethylene)cobalt as a neutral molecule, in the gas", "ligands": {"C2H4": "ethylene"}, "about": "Each species is calculated as one uncharged molecule in vacuum, in its lowest form found, whatever its form in a real solid, liquid or vapour. Molecules are chosen to fill series, and some have never been made.", "series": ["Loss of C2H4 from MCl2(C2H4) as a neutral molecule, in the gas", "Loss of L from CoCl2L as a neutral molecule, in the gas"], "method": {"program": "The DFT code, in Gaussian basis sets, with all electrons and scalar relativity (X2C).", "structures": "Shapes, conformers and spins were searched with the learned potential OrbMol-v2. The lowest few of each spin were then relaxed in PBE0-D3(BJ), which also gave the harmonic vibrations. That used x2c-TZVPPall on C and H, and the energies' basis on other atoms.", "energies": "Single points on those structures, each with a search for lower electronic states, in x2c-TZVPPall (quadruple zeta from K on) with added diffuse functions, and with no counterpoise correction. Open shells are unrestricted, and so is a singlet where that lowers it. Each species has the spin that is lowest in ωB97M-V, which is the main method. ωB97M(2) is a double hybrid. Its second-order term can fail badly for a partly filled d shell, above all in the first row.", "CCSD(T)": "On restricted Hartree–Fock orbitals, in x2c-TZVPPall, plus MP2's change on going to x2c-QZVPPall with added diffuse functions. Hf to Hg instead have cc-pwCVTZ-PP and cc-pwCVQZ-PP, with core potentials. The valence is correlated, with any shells just under it, and the rest is frozen. It isn't extrapolated to a complete basis.", "thermal_terms": "An ideal gas at 1 bar, of rigid rotors with PBE0-D3(BJ)'s unscaled harmonic vibrations. The entropy of modes under about 100 cm⁻¹ is damped by Grimme's formula. Only one conformer counts, so entropies and free energies of floppy molecules are rough. All the methods share these terms, and the spin–orbit shift.", "charges_and_bond_orders": "Intrinsic charges and spin populations come from the DFT code's own form of intrinsic atomic orbitals, and bond orders are Wiberg–Mayer indices in similar orbitals.", "spin_orbit_coupling": "Only degenerate radicals' first-order lowering is counted, from their PBE0 orbitals, or for a free atom from the DFT code's built-in PBE atom."}, "check_against_measurements": "On 25 measured binding enthalpies of neutral ligands (mostly CO on transition metals, and amines and ethers on group 13), ωB97M-V is off by a mean of 13 kJ/mol (12%), and misses the marks that were set beforehand. Its changes between like molecules are 52% off, and 23 of the 27 clear ones have the right sign. The other methods' mean errors are PBE0-D3(BJ) 14% (a miss), r²SCAN-D4 17% (a miss), ωB97M(2) 27% (a miss), CCSD(T) 9.9% on 18. CCSD(T)'s leaves out 2 cases with a free Cu atom or opposed spins, withheld by a rule made after this check showed that such values can be far off.", "check_of_the_search": "Of 139 random reactions that were searched again, with 2.5 times the effort and other random starts, 0 of 263 species and 2 of 32 saddles came out over 4 kJ/mol lower. The largest fall in a barrier was 41 kJ/mol (13%). The reaction enthalpies moved by a mean of 0.1 kJ/mol (0.04%). That leaves out 1 whose repeat hadn't ended.", "doubts": ["Some of these results are doubtful; see the notes after them."], "products_less_reactants": {"enthalpy_at_298_K_kJ_per_mol": {"ωB97M-V": 42.7, "PBE0-D3(BJ)": 55.3, "r²SCAN-D4": 72.2, "ωB97M(2)": 51.8, "CCSD(T)": 49.1}, "agreement": "The 5 values agree on its sign. They span 29 kJ/mol, or 69% of ωB97M-V's.", "its_parts_kJ_per_mol": {"ωB97M-V electronic energy": 52.5, "spin–orbit shift": -6.2, "PBE0-D3(BJ) zero-point energy": -5.4, "heating to 298 K": 1.8}, "PBE0-D3(BJ)_entropy_at_298_K_J_per_mol_K": 112, "ωB97M-V_Gibbs_energy_at_1_bar_kJ_per_mol": {"298 K": 9, "500 K": -15, "700 K": -39}, "D3(BJ)_dispersion's_part_of_PBE0's_value_kJ_per_mol": 9.6}, "the_broken_bond_in_PBE0-D3(BJ)": {"ligand": "C2H4", "binds": "by 2 of its 2 possible donor atoms", "distances_Å": {"Co–C": [2.244, 2.244]}, "sum_of_those_bonds'_orders": 0.46, "ligand's_intrinsic_charge_e": 0.03, "ligand's_Bader_charge_e": 0.1, "electronic_energy_to_part_the_unrelaxed_fragments_kJ_per_mol": 92, "their_relaxation_afterwards_kJ_per_mol": {"the rest": -23, "the ligand": -4}}, "ceilings_on_the_rate": {"method": "A rough ceiling, as no path was searched: the equilibrium constant, times the rate at which the two products would rejoin if every collision of hard spheres 5 Å across did so, and at most kT/h. A barrier to rejoining, a change of spin or the need to line up makes the real rate lower, perhaps by powers of ten. It's the forward rate alone, in the high-pressure limit, so a small molecule at a reactor's pressure can be far slower, and a surface far faster. The rates aren't checked against measurements, and an error of 10 kJ/mol changes one 8-fold at 300 °C. The methods share their entropies, whose error can be tenfold too, and isn't in the spread.", "200 °C": {"log10_of_the_rate_per_s": {"ωB97M-V": 11.2, "PBE0-D3(BJ)": 9.8, "r²SCAN-D4": 7.9, "ωB97M(2)": 10.2, "CCSD(T)": 10.5}, "spread_across_methods_in_powers_of_ten": 3.3, "in_ωB97M-V": {"set_by": "the products' parting", "ΔH_kJ_per_mol": 42, "log10_of_the_prefactor_of_exp(−ΔH/RT)_per_s": 15.8}}, "300 °C": {"log10_of_the_rate_per_s": {"ωB97M-V": 12.0, "PBE0-D3(BJ)": 10.9, "r²SCAN-D4": 9.3, "ωB97M(2)": 11.2, "CCSD(T)": 11.4}, "spread_across_methods_in_powers_of_ten": 2.7, "in_ωB97M-V": {"set_by": "the products' parting", "ΔH_kJ_per_mol": 41, "log10_of_the_prefactor_of_exp(−ΔH/RT)_per_s": 15.8}}, "400 °C": {"log10_of_the_rate_per_s": {"ωB97M-V": 12.6, "PBE0-D3(BJ)": 11.6, "r²SCAN-D4": 10.3, "ωB97M(2)": 11.9, "CCSD(T)": 12.1}, "spread_across_methods_in_powers_of_ten": 2.3, "in_ωB97M-V": {"set_by": "the products' parting", "ΔH_kJ_per_mol": 41, "log10_of_the_prefactor_of_exp(−ΔH/RT)_per_s": 15.8}}}, "species": [{"species": "CoCl2(C2H4)", "name": "dichloro(ethylene)cobalt", "formula": "C2H4Cl2Co", "spin": "quartet", "⟨S²⟩_in_ωB97M-V": 3.764, "spins_tried": ["doublet", "quartet"], "electronic_energies_of_other_low_spins_over_this_one_kJ_per_mol": {"broken-symmetry doublet (a mixture of spins, with ⟨S²⟩ = 1.22 in ωB97M-V)": {"ωB97M-V": 71.7, "PBE0-D3(BJ)": 69.3, "r²SCAN-D4": 38.1, "ωB97M(2)": 35.5}}, "starts_relaxed": {"by the learned potential": 46, "by DFT, until clearly higher": 3}, "in_PBE0-D3(BJ)": {"bonds_to_the_centre": [{"ligand": "Cl", "count": 2, "distances_Å": {"Co–Cl": 2.133}, "bond_order": 0.61, "relaxed_force_constant_N_per_m": 212, "ligand's_intrinsic_charge_e": -0.62}, {"ligand": "C2H4", "count": 1, "binds": "by 2 of its 2 possible donor atoms", "distances_Å": {"Co–C": [2.244, 2.244]}, "sum_of_those_bonds'_orders": 0.46, "ligand's_intrinsic_charge_e": 0.03}], "angles_degrees": {"C2H4–Co–Cl": [110], "Cl–Co–Cl": [140]}, "centre's_charge_e": {"intrinsic": 1.21, "Bader": 1.14}, "centre's_intrinsic_spin_population": 2.67, "dipole_moment_D": 4.79, "highest_filled_level_eV": -7.96, "orbital_gap_eV": 4.89, "zero_point_energy_kJ_per_mol": 145.8, "entropy_at_298_K_J_per_mol_K": 393, "strongest_harmonic_infrared_bands_[cm⁻¹,km/mol]": [[354, 18], [414, 37], [469, 74], [1013, 54], [1464, 19]], "atoms_Å": "Co 0.000 0.000 0.000; Cl 0.963 0.157 1.897; Cl -1.485 -1.174 -0.983; C 1.380 1.151 -1.345; C 0.189 1.789 -1.341; H 1.615 0.410 -2.102; H 2.171 1.427 -0.657; H -0.007 2.602 -0.649; H -0.566 1.580 -2.088"}}, {"species": "CoCl2", "name": "cobalt dichloride", "formula": "Cl2Co", "spin": "quartet", "⟨S²⟩_in_ωB97M-V": 3.762, "spins_tried": ["doublet", "quartet"], "starts_relaxed": {"by the learned potential": 14, "by DFT, until clearly higher": 7}, "in_PBE0-D3(BJ)": {"bonds_to_the_centre": [{"ligand": "Cl", "count": 2, "distances_Å": {"Co–Cl": 2.078}, "bond_order": 0.7, "relaxed_force_constant_N_per_m": 259, "ligand's_intrinsic_charge_e": -0.57}], "angles_degrees": {"Cl–Co–Cl": [180]}, "centre's_charge_e": {"intrinsic": 1.14, "Bader": 1.13}, "centre's_intrinsic_spin_population": 2.72, "dipole_moment_D": 0.0, "highest_filled_level_eV": -8.91, "orbital_gap_eV": 5.1, "zero_point_energy_kJ_per_mol": 6.2, "entropy_at_298_K_J_per_mol_K": 286, "strongest_harmonic_infrared_bands_[cm⁻¹,km/mol]": [[517, 136]], "atoms_Å": "Co 0.000 0.000 0.000; Cl 1.914 -0.269 0.765; Cl -1.914 0.269 -0.765"}}, {"species": "C2H4", "name": "ethylene", "formula": "C2H4", "smiles": "C=C", "spin": "singlet"}], "notes_on_the_results": {"doubts": ["CCSD(T) is unsure for CoCl2(C2H4), whose T1 diagnostic is 0.046."]}, "run_times": ["search over shapes, conformers and spins, with the learned potential OrbMol-v2, 3 runs (3 to 9 atoms): 10 to 39 s each on 4 vCPUs (AMD EPYC).", "PBE0-D3(BJ) relaxations and vibrations, in the DFT code, 3 runs (3 to 9 atoms): 10 to 1,709 s each on 4 vCPUs (AMD EPYC).", "single points in four functionals, with PBE0's charges and bond orders, in the DFT code, 4 runs (3 to 9 atoms): 17 to 390 s each on 4 vCPUs (AMD EPYC).", "CCSD(T) in a triple-zeta basis, and MP2 in a quadruple-zeta one, in the DFT code (9 atoms): 1,827 s on 16 vCPUs (AMD EPYC).", "CCSD(T) in a triple-zeta basis, and MP2 in a quadruple-zeta one, in the DFT code, 2 runs (3 to 6 atoms): 5 to 91 s each on 4 vCPUs (AMD EPYC).", "PBE0-D3(BJ) single points of the two unrelaxed fragments, in the DFT code (3 atoms): 10 s on 4 vCPUs (AMD EPYC)."]}